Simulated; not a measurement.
{"formula": "YIrAl5", "space_group": "P4/mmm", "property": "Mössbauer parameters", "of": {"nucleus": "193Ir"}, "method": {"name": "r²SCAN", "program": "dft", "known_error": "These runs use's own PAW data, which differ from the ground state's."}, "notes": ["Spin–orbit coupling is left out, which can move the gradients at and beside Ir. In our tests it moved some heavy elements' by next to nothing, and Bi's in Bi₂Se₃ by over half."], "structure": {"cell": {"a": 4.282, "c": 6.9}, "sites": [["Y", "1a", 0, 0, 0], ["Ir", "1b", 0, 0, 0.5], ["Al", "1c", 0.5, 0.5, 0], ["Al", "4i", 0, 0.5, 0.3061]], "relaxed_in": "r²SCAN", "starting_structure": "a calculated one from the Alexandria database"}, "values": {"sites": {"Ir": {"isomer_shift_mm_per_s": 0.67, "quadrupole_splitting_mm_per_s": 0.96, "Vzz_1e21_V_per_m2": 6.23, "asymmetry": 0, "Vzz_axis": "along c"}}}, "ground_state": {"method": "r²SCAN", "program": "dft", "energy_above_hull_meV_per_atom": 25, "magnetic_order": "none"}, "notes_on_the_results": {"notes": ["The parameters are for atoms at rest. Velocities are for the γ ray of 73 keV. The splitting has the sign of eQVzz, for the ground level's tabulated quadrupole moment Q of +751 mb (Stone, IAEA, INDC(NDS)-0833, 2021).", "At Ir, a coarser mesh of k-points changes the quadrupole splitting by 0.08 mm/s.", "By Löwdin's projections in the DFT code, Ir's d orbitals hold 8.22 electrons, and dxy + dx²−y² − (dxz + dyz)/2 − dz² is −0.02, with z along the axis of Vzz. These counts move charge from anions to cations, so they compare only between sites with like neighbours, and to about 0.03 electron. A positive imbalance makes Vzz more positive, but uneven p orbitals, which aren't counted, often outweigh it.", "The isomer shift is against Ir metal, from the density at the nucleus by a straight line that is fitted to the measured shifts of 7 sites. So few sites make the known error itself unsure, and five of them are complex ions, which we calculated in salts of our own choice."]}, "run_times": {"this_property": ["r²SCAN single point with electric field gradients (7 atoms, 3,072 k-points): 23 s on 4 vCPUs (Intel Xeon).", "r²SCAN single point with electric field gradients on a coarser k-mesh as a check (7 atoms, 1,452 k-points): 29 s on 4 vCPUs (Intel Xeon).", "r²SCAN single point (7 atoms, 640 k-points): 7 s on 4 vCPUs (AMD EPYC).", "Together these used 3.9 vCPU-minutes."]}}